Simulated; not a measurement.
{"formula": "Zr4Ni7Ge6", "space_group": "Im-3m", "property": "relaxed structure and formation energy", "method": {"name": "r²SCAN", "program": "dft", "known_error": "On magnetic metals in our tests, it missed measured formation enthalpies by 0.08 eV per atom and volumes by 2% on average. Its competing phases and elements may have used any of our builds. Put on one zero, their energies agreed within 0.13 meV per atom in nine of ten, but about one magnetic run in fifty ended in another state."}, "notes": ["A learned potential took the relaxation's first steps, and DFT finished it. No distortion of lower symmetry was looked for, except any that an order of spins or orbitals brings, so the crystal may be unstable against one.", "The hull is built from a list of measured and predicted phases of these elements, in the same method. Most of those were relaxed by a learned potential and then loosely by DFT, which in a few left the potential's cell as it was.", "In our tests the cohesive energies of 22 transition metals missed by 0.4 eV per atom on average, and a compound carries its elements' errors in proportion.", "The states at the Fermi level are averaged over about 0.1 eV.", "A label such as Ni1 counts that element's sites, in the structure's order.", "The formation energy is relative to ω-Zr (lower in r²SCAN than its usual form), ferromagnetic fcc Ni and diamond Ge.", "Our list of phases has no other structure of this formula, so none was compared."], "caution": "Some of these results are doubtful; see the notes after them.", "values": {"formation_energy_eV_per_atom": -0.629, "energy_above_hull_meV_per_atom": 60, "cohesive_energy_eV_per_atom": 5.25, "band_gap_eV": 0.0, "states_at_fermi_level_per_eV_per_atom": 0.72, "unenhanced_sommerfeld_coefficient_mJ_per_K2_per_mol_of_atoms": 1.71, "density_g_per_cm3": 8.16, "volume_Å3_per_atom": 14.49, "magnetic_order": "ferromagnetic", "kind_of_order_is_decided_in_this_method": true, "net_moment_μB_per_formula_unit": 3.4, "dimensions_of_bonding": 3, "is_polar": false, "nearest_neighbours_Å": {"Ni–Ge": 2.45, "Zr–Ni": 2.79}, "neighbours": {"Zr": "6 Ni at 2.79 Å and 6 Ge at 2.84 Å [distorted cuboctahedron]", "Ni1": "6 Ge at 2.51 Å [octahedron]", "Ni2": "4 Ge at 2.45 Å, 4 Zr at 2.79 Å and 4 Ni at 2.79 Å [distorted cuboctahedron]", "Ge": "5 Ni (4 at 2.45 and 1 at 2.51 Å) and 4 Zr at 2.84 Å"}, "shortest_distances_of_other_pairs_Å": {"Ge–Ge": 2.89, "Zr–Zr": 3.95}, "lowest_mixture_of_other_formulas": [{"formula": "Zr3Ni4Ge4", "space_group": "Immm", "share_of_atoms": 0.863, "formation_energy_eV_per_atom": -0.759, "structure_is_by_analogy": true}, {"formula": "Ni3Ge", "space_group": "Pm-3m", "share_of_atoms": 0.098, "formation_energy_eV_per_atom": -0.244, "structure_is_from": "the Materials Project"}, {"formula": "Ni5Ge3", "space_group": "C2/c", "share_of_atoms": 0.039, "formation_energy_eV_per_atom": -0.27, "structure_is_from": "the Materials Project"}], "energy_above_that_mixture_meV_per_atom": 60}, "structure": {"cell": {"a": 7.899}, "sites": [["Zr", "8c", 0.25, 0.25, 0.25], ["Ni", "2a", 0, 0, 0], ["Ni", "12d", 0.25, 0, 0.5], ["Ge", "12e", 0.3174, 0, 0]], "relaxed_in": "r²SCAN", "before_relaxation": {"source": "a guess, made by putting other elements into another crystal's structure, and relaxing or resizing it with learned potentials", "space_group": "Im-3m", "cell": {"a": 7.896}, "sites": [["Zr", "8c", 0.25, 0.25, 0.25], ["Ni", "2a", 0, 0, 0], ["Ni", "12d", 0.25, 0, 0.5], ["Ge", "12e", 0.3188, 0, 0]]}}, "notes_on_the_results": {"notes": ["The relaxed crystal is itself among the listed phases, one built by analogy with a form of Zr₄Co₇Ge₆.", "DFT often gives a metal weak moments that the real one lacks, so this one's may not be real."]}, "run_times": {"relaxation_and_ground_state": ["The learned potential PET-OMat, first guess at the structure, which DFT may not use (17 atoms): 11 s on 4 vCPUs (AMD EPYC).", "r²SCAN single point, 8 runs (17 atoms): from 6 s (5×5×5 k-mesh, light settings) to 48 s (6×6×6 k-mesh, spin-polarised, light settings) on 4 vCPUs, summing to 3.5 min.", "r²SCAN single point, 3 runs (spin-polarised): from 13 s (34 atoms, 108 k-points, light settings) to 29 s (17 atoms, 8×8×8 k-mesh) on 16 vCPUs, summing to 58 s.", "r²SCAN relaxation (17 atoms, 6×6×6 k-mesh, spin-polarised, 4 steps): 18 s on 16 vCPUs (Intel Xeon).", "r²SCAN single point (34 atoms, 108 k-points, spin-polarised, light settings): 32 s on 16 vCPUs (Intel Xeon).", "r²SCAN single point with band energies (17 atoms, 8×8×8 k-mesh, bands at 50 k-points, spin-polarised): 12 s on 16 vCPUs (AMD EPYC).", "Together these used 47 vCPU-minutes."]}}